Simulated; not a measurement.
{"formula": "Rh2VSn", "space_group": "I4/mmm", "property": "relaxed structure and ground state", "method": {"name": "SCAN", "program": "VASP 6.6.1", "in_general": "The crystal is relaxed with density functional theory in VASP, a plane-wave PAW code, using SCAN, a meta-GGA functional, with spin. DFT starts from a learned potential's guess (PET-MAD or PET-OMat) where that lies near the starting structure, and from the starting structure too where the guess goes far. A few collinear magnetic orders are tried wherever a moment survives, and the relaxation keeps the starting symmetry unless such an order lowers it. All this is at 0 K, for perfectly ordered crystals, without zero-point energy, spin–orbit coupling, a Hubbard U or long-range dispersion forces. VASP gives the energies, forces and stresses, and our own optimiser moves the atoms and the cell, with the stress corrected for the finite cutoff."}, "values": {"volume_Å3_per_atom": 15.03, "density_g_per_cm3": 10.37, "formation_energy_eV_per_atom": -0.508, "band_gap_eV": 0.0, "magnetic_order": "antiferromagnetic", "net_spin_moment_μB_per_formula_unit": 0.0, "largest_atomic_spin_moment_μB": 1.64}, "structure": {"cell": {"a": 4.087, "c": 7.199}, "sites": [["Rh", "4d", 0, 0.5, 0.25], ["V", "2a", 0, 0, 0], ["Sn", "2b", 0, 0, 0.5]], "relaxed_in": "SCAN", "starting_structure": "a measured one from the Crystallography Open Database", "before_relaxation": {"space_group": "I4/mmm", "cell": {"a": 4.062, "c": 7.291}, "sites": [["Rh", "4d", 0, 0.5, 0.25], ["V", "2a", 0, 0, 0], ["Sn", "2b", 0, 0, 0.5]]}}, "measured": ["Measured at an unlisted temperature: a = 4.062 Å and c = 7.291 Å (Suits, Solid State Communications 18, 423, 1976; COD 1522974). The relaxed volume is the same."], "notes_on_the_results": {"notes": ["Relaxed Rh₂VSn: space group I4/mmm, 4 atoms in the primitive cell, 15.03 Å³ per atom, 10.37 g/cm³", "Neighbours: Rh has 4 V at 2.72 Å, 4 Sn at 2.72 Å and 4 Rh at 2.89 Å [cuboctahedron]. V has 8 Rh at 2.72 Å and 4 Sn at 2.89 Å [cuboctahedron]. Sn has 8 Rh at 2.72 Å and 4 V at 2.89 Å [cuboctahedron].", "Formation energy: −0.508 eV per atom, from fcc Rh (space group Fm-3m), bcc V (space group Im-3m, ferromagnetic in SCAN, unlike the real metal) and grey Sn (space group Fd-3m).", "Magnetism: undecided, since the lowest states are too close to rank with confidence. One has a net moment of 1.9 μB per formula unit, and the results here are for another, which is antiferromagnetic, with no net moment. Spins are parallel out to 4.09 Å, and opposed in half of the V–V pairs at 4.62 Å and in none at 5.78 Å. The spins form (001) layers 3.6 Å apart, two up and two down. The moments within atomic spheres, whose radii are about 0.4 of each atom's shortest bond and so grow with it, are V ±1.64 μB.", "This is the lowest state found from eight collinear starts. On the structure relaxed from parallel spins, rougher runs with fewer k-points give the states these energies in meV per V, by the share of V–V pairs that are opposed: this order (none at 4.08 Å, half at 4.62 Å and all at 7.21 Å), −5.3; parallel, 0; all at 4.08 Å, half at 4.62 Å and all at 7.21 Å, 0.0; half at 4.08 Å, half at 4.62 Å and none at 7.21 Å, +2.9. With each relaxed and with the full k-points, this state lies 3.5 meV per V below parallel spins. The list leaves out further states, from +5.4 up.", "Band gap (SCAN): none, so it is a metal. The density of states at the Fermi level, averaged over about 0.1 eV, is 0.61 per eV per atom."]}, "run_times": {"this_calculation": ["VASP, SCAN single point, 6 runs (light settings): from 97 s (4 atoms, 75 k-points, spin-polarised) to 53 min (8 atoms, 216 k-points, spin-polarised) on 4 vCPUs (Intel Xeon), summing to 77 min.", "VASP, SCAN single point, 7 runs (spin-polarised): from 8.2 min (8 atoms, 256 k-points, light settings) to 47 min (8 atoms, 1,024 k-points) on 16 vCPUs, summing to 2.5 h.", "The learned potential PET-OMat, finite-difference Hessian to precondition DFT's relaxation, 7 runs: from 7 s (4 atoms) to 21 s (8 atoms) on 4 vCPUs, summing to 79 s.", "VASP, SCAN relaxation, 5 runs (spin-polarised): from 10 min (4 atoms, 400 k-points, 4 steps) to 37 min (8 atoms, 150 k-points, 5 steps) on 16 vCPUs, summing to 1.9 h.", "VASP, SCAN relaxation, 2 runs (spin-polarised): 65 min (8 atoms, 1,024 k-points, 4 steps) and 1.7 h (16 atoms, 512 k-points, 3 steps) on 32 vCPUs.", "VASP, SCAN single point with band energies (16 atoms, 512 k-points, bands at 78 k-points, spin-polarised): 61 min on 32 vCPUs (AMD EPYC).", "Together these used 197 vCPU-hours."]}}